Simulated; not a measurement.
{"formula": "MgAu5In2", "space_group": "I4/mmm", "property": "relaxed structure and formation energy", "method": {"name": "r²SCAN", "program": "dft", "known_error": "On alloys and other crystals with few anions or none in our tests, it missed measured formation enthalpies by 0.05 eV per atom and volumes by 1.5% on average. Its competing phases and elements may have used any of our builds. Put on one zero, their energies agreed within 0.13 meV per atom in nine of ten, but about one magnetic run in fifty ended in another state."}, "notes": ["DFT took every step of the relaxation. No distortion of lower symmetry was looked for, except any that an order of spins or orbitals brings, so the crystal may be unstable against one.", "The values with spin–orbit coupling rest on a further run, with no atom moved. All the others leave it out.", "The hull is built from a list of measured and predicted phases of these elements, in the same method. Most of those were relaxed by a learned potential and then loosely by DFT, which in a few left the potential's cell as it was.", "In our tests the cohesive energies of 22 transition metals missed by 0.4 eV per atom on average, and a compound carries its elements' errors in proportion.", "The states at the Fermi level are averaged over about 0.1 eV.", "A label such as Au1 counts that element's sites, in the structure's order.", "The formation energy is relative to hcp Mg, fcc Au and tetragonal In.", "Our list of phases has no other structure of this formula, so none was compared."], "caution": "Some of these results are doubtful; see the notes after them.", "structure": {"cell": {"a": 4.526, "c": 14.557}, "sites": [["Mg", "2a", 0, 0, 0], ["Au", "2b", 0, 0, 0.5], ["Au", "8g", 0, 0.5, 0.1204], ["In", "4e", 0, 0, 0.2531]], "relaxed_in": "r²SCAN", "before_relaxation": {"source": "a calculated one from the Alexandria database", "space_group": "I4/mmm", "cell": {"a": 4.491, "c": 15.261}, "sites": [["Mg", "2a", 0, 0, 0], ["Au", "2b", 0, 0, 0.5], ["Au", "8g", 0, 0.5, 0.1198], ["In", "4e", 0, 0, 0.2525]]}}, "values": {"formation_energy_eV_per_atom": -0.235, "energy_above_hull_meV_per_atom": 109, "cohesive_energy_eV_per_atom": 3.19, "band_gap_eV": 0.0, "states_at_fermi_level_per_eV_per_atom": 0.28, "unenhanced_sommerfeld_coefficient_mJ_per_K2_per_mol_of_atoms": 0.65, "density_g_per_cm3": 13.8, "volume_Å3_per_atom": 18.64, "magnetic_order": "none", "formation_energy_with_spin_orbit_eV_per_atom": -0.234, "band_gap_with_spin_orbit_eV": 0.0, "states_at_fermi_level_with_spin_orbit_per_eV_per_atom": 0.28, "dimensions_of_bonding": 3, "is_polar": false, "nearest_neighbours_Å": {"Au–Au": 2.86, "Mg–Au": 2.86, "Au–In": 2.92}, "neighbours": {"Mg": "12 Au (8 at 2.86 and 4 at 3.20 Å) [distorted cuboctahedron]", "Au1": "8 Au at 2.86 Å and 4 Mg at 3.20 Å", "Au2": "2 Mg at 2.86 Å, 6 Au (2 at 2.86 and 4 at 3.20 Å) and 4 In (2 at 2.92 and 2 at 2.97 Å)", "In": "8 Au (4 at 2.92 and 4 at 2.97 Å) and 4 In at 3.20 Å"}, "shortest_distances_of_other_pairs_Å": {"Mg–In": 3.68}, "lowest_mixture_of_other_formulas": [{"formula": "AuIn", "space_group": "Cmcm", "share_of_atoms": 0.5, "formation_energy_eV_per_atom": -0.28, "structure_is_from": "our own calculations"}, {"formula": "MgAu3", "space_group": "Cmcm", "share_of_atoms": 0.5, "formation_energy_eV_per_atom": -0.408, "structure_is_from": "the Materials Project"}], "energy_above_that_mixture_meV_per_atom": 109, "lower_form_from_a_second_start": {"space_group": "I4/mmm", "cell": {"a": 5.057, "c": 11.832}, "sites": [["Mg", "2a", 0, 0, 0], ["Au", "2b", 0, 0, 0.5], ["Au", "8g", 0, 0.5, 0.1217], ["In", "4e", 0, 0, 0.2561]]}}, "notes_on_the_results": {"notes": ["Started from a learned potential's guess instead, DFT relaxes the crystal into another form, with space group I4/mmm and 18.91 Å³ per atom, which is 10 meV per atom lower, and which the energy above the hull doesn't count.", "Neighbours in that form: Mg has 8 Au at 2.91 Å and 2 In at 3.03 Å. Au1 has 2 In at 2.89 Å and 8 Au at 2.91 Å. Au2 has 4 Au (1 at 2.88, 2 at 2.91 and 1 at 3.04 Å), 2 Mg at 2.91 Å and 4 In (2 at 2.91 and 2 at 2.99 Å). In has 9 Au (1 at 2.89, 4 at 2.91 and 4 at 2.99 Å) and 1 Mg at 3.03 Å. The shortest In–In distance is 3.58 Å.", "The other values and the later notes are of the crystal, and not of that form.", "No lower state came from starting with parallel spins."]}, "run_times": {"relaxation_and_ground_state": ["The learned potential PET-MAD, first guess at the structure, which DFT may not use (8 atoms): 13 s on 4 vCPUs (Intel Xeon).", "r²SCAN single point, 10 runs (8 atoms): from 6 s (200 k-points, light settings) to 12 s (576 k-points) on 4 vCPUs (AMD EPYC), summing to 88 s.", "r²SCAN relaxation, 3 runs (8 atoms): from 8 s (100 k-points, 4 steps) to 17 s (256 k-points, 5 steps) on 4 vCPUs (AMD EPYC), summing to 38 s.", "r²SCAN relaxation (8 atoms, 600 k-points, 4 steps): 12 s on 16 vCPUs (AMD EPYC).", "r²SCAN single point with band energies (8 atoms, 288 k-points, bands at 153 k-points): 13 s on 4 vCPUs (AMD EPYC).", "r²SCAN single point with density of states (8 atoms, 147 k-points, 1,176-point k-mesh for the density of states): 15 s on 4 vCPUs (AMD EPYC).", "r²SCAN+SOC single point with density of states (8 atoms, 147 k-points, 1,176-point k-mesh for the density of states): 18 s on 16 vCPUs (AMD EPYC).", "Together these used 19 vCPU-minutes."]}}